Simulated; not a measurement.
{"formula": "Y5Cu2Sb", "space_group": "I4/mcm", "property": "optical response and colour of a metal", "method": {"name": "r²SCAN", "program": "dft", "known_error": "In our tests on 21 metals, its reflectance near 633 nm missed the measured one by 4 percentage points in the median, but by 19 to 28 in copper, TiN and AuAl₂, and in an earlier test by 38 in VN."}, "notes": ["The spectrum is that of independent particles, without local fields or spin–orbit coupling. The free electrons' damping isn't calculated, but taken as 0.1 eV. The transitions between bands are smeared by 0.1 eV, and their lifetimes, which would smooth peaks and dips, are left out.", "A reflectance is a flat surface's at normal incidence, and the colour is that of its mirror reflection in daylight. They and ε are means over polarisations. The film is free-standing and has that mean ε, and the sunlight is AM1.5G. The sphere is far smaller than the wavelength, and a value for a range is a mean over photon energy. The dip is the lowest clear local minimum from 390 to 750 nm, and its place is only rough.", "r²SCAN puts the filled d bands of Cu too high, so any transitions from them begin too low, in a true metal by some tenths of an eV.", "The lowest plasmon is taken as the first energy at which ε₁ rises through zero with an ε₂ under 2, or under 5 if that zero is sharp. The strongest peak of energy loss can lie far higher. Over 8 eV ε₁ often grazes zero, so the plasmon can be many eV wide, and another zero could have counted. Its energy hasn't been tested against measurement."], "structure": {"cell": {"a": 7.904, "c": 12.945}, "sites": [["Y", "4c", 0, 0, 0], ["Y", "16l", 0.1555, 0.6555, 0.1409], ["Cu", "8h", 0.3701, 0.8701, 0], ["Sb", "4a", 0, 0, 0.25]], "relaxed_in": "r²SCAN", "starting_structure": "a calculated one, made by putting other elements into a structure from the Materials Project or the Crystallography Open Database and relaxing it with the learned potential PET-OMat"}, "values": {"unscreened_plasma_energy_of_free_electrons_eV": 2.15, "least_unscreened_plasma_energy_over_polarisations_eV": 2.03, "polarisation_of_plasmon_and_onset": "along c", "lowest_plasmon_eV": 13.26, "interband_onset_eV": null, "reflectance_percent": {"450 nm": 35, "550 nm": 46, "633 nm": 54, "650 nm": 55}, "permittivity_at_633_nm": {"ε1": -4.9, "ε2": 13}, "dip_in_reflectance": {"wavelength_nm": 410, "reflectance_percent": 31}, "interband_ε2": {"0.5 eV": 60, "0.75 eV": 46, "1 eV": 38, "1.25 eV": 27, "1.5 eV": 21, "2 eV": 12, "3 eV": 7.2, "5 eV": 6.7}, "plasmonic_quality_−ε1/ε2_at_633_nm": 0.39, "colour_CIELAB": {"L*": 74, "a*": 5, "b*": 14, "C*": 15}, "sunlight_absorbed_by_an_opaque_piece_percent": 45, "daylight_through_a_10_nm_film_percent": 44, "width_of_hyperbolic_range_eV": 0.0, "absorption_of_a_small_sphere_in_water_um2_per_um3": {"400 to 700 nm": 25, "700 to 1350 nm": 6.3}, "mean_interband_ε2_from_800_to_2500_nm": 37}, "ground_state": {"method": "r²SCAN", "program": "dft", "energy_above_hull_meV_per_atom": 1, "magnetic_order": "none"}, "notes_on_the_results": {"notes": ["The free electrons' plasma energy is 2.15 eV (2.0 across c and 2.4 along c). The plasmon is given for light polarised along c, where the crystal conducts best. That polarisation's ε₁ first rises through zero at 2.90 eV, but with an ε₂ of 5.3 that is too damped to count as a plasmon. The lowest zero that is sharp, or has little loss, is the plasmon at 13.26 eV.", "Up to 8 eV, the mean ε₂ of the transitions between bands has a local peak of 10 at 4.0 eV. For light polarised along c, the ε₂ of the transitions between bands is already over 1 at 0.3 eV, the lowest energy that is looked at, so no onset is given. A clear window, in which it stays under 1 just above the plasmon, is looked for only where the plasmon lies under 5 eV.", "At 633 nm, by axis, ε is −3.4 + 10i across c and −7.7 + 17i along c. Depending on the polarisation, it reflects 51% across c and 62% along c, a contrast of 11 points.", "Between 0.5 and 5 eV, a small sphere of it in water absorbs with its most prominent peak at 2.84 eV, where its cross-section for each volume is 30 μm² per μm³ and ε is −0.64 + 5.6i for the polarisation that absorbs most. By 5 eV that cross-section has risen further, to 73. The sphere's plasmon needs ε₁ near −3.5 and a small ε₂.", "From 2.31 eV to 2.89 eV, ε₁ is negative for one polarisation and positive for another, and that is the widest of several such stretches. But to count as hyperbolic it has to be larger in size than ε₂ in both, and no such range is 0.05 eV wide. Within that stretch it comes nearest at 2.61 eV, where ε is 2.3 + 7.7i across c and −1.9 + 6.5i along c."]}, "run_times": {"this_property": ["r²SCAN single point with independent-particle optics (16 atoms, 144 k-points, 36-point k-mesh for the optics, 271 bands, k·p interpolation between the k-points): 94 s on 4 vCPUs (AMD EPYC)."]}}